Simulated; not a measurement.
{"material": "amorphous Nb₂Sr₂O₇ on 4H-SiC", "family": "amorphous insulators on GaN and silicon carbide", "design": {"channel": "4H-SiC", "host": "Sr", "guest": "Nb", "share": 0.5, "nitrogen": 0}, "what": "one cell of amorphous Nb₂Sr₂O₇", "formula": "Nb18Sr18O63", "method": "Quenched from the melt with the learned potential PET-MAD, which also gave the vibrations, and relaxed with its cell in r²SCAN (our DFT code). The gap with vibrations is from one snapshot, so its difference from the gap at rest is noisy. A gap is at Γ. It passes over one filled level for every 20 anions, and up to as many empty ones that are spread over fewer than ten atoms. Our DFT code is version 0.2.0, and VASP is version 6.6.1, in our patched build r10. PET-MAD gives forces in two ways, as the gradient of its energy and by a quicker direct prediction, which needn't agree with it. This cell was quenched with the gradient, and the glasses in the method's own check against measurements with the direct forces. The optical permittivity is from r²SCAN in VASP.", "check_against_measurements": {"summary": "Barriers for holes were compared with 18 photoemission values from three groups, mostly of simple oxides on GaN. A change of insulator within one group's values was 0.63 eV off, against 1.03 eV for predicting no change, but among the metal oxides alone it was hardly better than predicting no change. Barriers for electrons failed the same check (1.6 eV off, no better than no change), and oxynitrides, the interface's own dipole and the other properties are unchecked.", "properties": {"barrier for holes": {"bar": "missed, with an error in a change of 0.63 eV, where 0.5 was allowed and predicting no change gives 1.03", "least_change_taken_as_resolved": "0.65 eV"}}, "failed": {"barrier for electrons": "an error in a change of 1.63 eV, against a bar of 0.50 and 1.60 for predicting no change"}}, "known_limit": "Against 12 measured cases on GaN and SiC, ten of this method's conduction edges were within about 0.8 eV, as often high as low. MgO's was about 3 eV too low, and that of an oxide of Al and Ti 1.5 eV too high. So a change in the barrier for electrons between insulators was no better than predicting none.", "caveats": ["By our own rule, a cell is partly crystallised if its cations' strongest Bragg peak is over half a perfect crystal's. Glassy ones have 0.15 to 0.4 of it, and some lie between.", "The hybrid's gaps of these glasses can miss those of real films by about 2 eV either way. Silica's is 9.9 eV against a measured 8.9 (Afanas'ev and Stesmans, 2000), and MgO's barriers on GaN are 2.3 eV for holes and 0.1 for electrons, against a measured 1.2 and 2.8 (Supardan and colleagues, 2019)."], "quench_ps": 14.1, "partly_crystallised": false, "density_g_cm3": 4.266, "optical_permittivity_zz": 3.452, "gap_ev": {"r2scan": 4.098, "hse06": 5.199, "dielectric_dependent_pbe0": 6.341, "dielectric_dependent_pbe0_with_vibrations": 5.439}, "cations": {"Nb": {"anions_around": 5.0, "median_bond_angstrom": 1.906}, "Sr": {"anions_around": 6.778, "median_bond_angstrom": 2.567}}, "largest_force_left_ev_angstrom": 0.054, "structure_from_learned_potential": {"lattice_angstrom": [[11.918, 0.0, 0.0], [0.0, 11.918, 0.0], [0.0, 0.0, 11.918]], "sites_fractional": [["Nb", 0.8651, 0.1219, 0.6911], ["Nb", 0.4882, 0.0671, 0.6246], ["Nb", 0.6327, 0.2968, 0.1332], ["Sr", 0.5524, 0.0168, 0.2249], ["Sr", 0.2645, 0.558, 0.38], ["O", 0.3755, 0.7929, 0.1139], ["O", 0.8428, 0.5052, 0.0217], ["Nb", 0.3467, 0.3932, 0.1615], ["O", 0.3352, 0.4366, 0.5289], ["O", 0.6163, 0.8547, 0.3499], ["O", 0.8501, 0.6532, 0.2234], ["O", 0.1311, 0.5373, 0.5566], ["O", 0.1386, 0.2924, 0.5676], ["Nb", 0.3737, 0.8931, 0.9798], ["O", 0.1068, 0.6812, 0.7257], ["O", 0.294, 0.9452, 0.8468], ["O", 0.6717, 0.3076, 0.2781], ["O", 0.6856, 0.6622, 0.8414], ["Sr", 0.6091, 0.0563, 0.9067], ["O", 0.4548, 0.6395, 0.4218], ["Sr", 0.2377, 0.6381, 0.0676], ["O", 0.1095, 0.8026, 0.5184], ["Nb", 0.6768, 0.7901, 0.973], ["O", 0.9954, 0.1482, 0.7723], ["Sr", 0.5368, 0.702, 0.2189], ["O", 0.7901, 0.4972, 0.4905], ["Sr", 0.4243, 0.8471, 0.4716], ["Sr", 0.1899, 0.116, 0.6779], ["O", 0.3485, 0.04, 0.5652], ["O", 0.6858, 0.4295, 0.8207], ["O", 0.7526, 0.1725, 0.7876], ["O", 0.9124, 0.0473, 0.0435], ["O", 0.6753, 0.5805, 0.3348], ["O", 0.2752, 0.7343, 0.8965], ["O", 0.3875, 0.5353, 0.1986], ["Sr", 0.5054, 0.7369, 0.7397], ["Sr", 0.7327, 0.8668, 0.5245], ["O", 0.0665, 0.0597, 0.5071], ["O", 0.2049, 0.4727, 0.7862], ["O", 0.6408, 0.8756, 0.0983], ["Sr", 0.0067, 0.2458, 0.425], ["O", 0.2117, 0.9169, 0.0703], ["O", 0.9477, 0.4872, 0.7401], ["O", 0.307, 0.3025, 0.7198], ["Nb", 0.9141, 0.6259, 0.0722], ["Nb", 0.2182, 0.8093, 0.773], ["Sr", 0.7991, 0.8591, 0.2291], ["O", 0.63, 0.1508, 0.084], ["Nb", 0.0567, 0.5295, 0.8359], ["O", 0.9706, 0.6308, 0.4272], ["O", 0.9043, 0.8989, 0.405], ["Nb", 0.2569, 0.8723, 0.2184], ["O", 0.835, 0.7658, 0.0222], ["O", 0.9869, 0.1932, 0.2259], ["O", 0.5567, 0.9243, 0.6161], ["O", 0.4635, 0.2898, 0.1755], ["O", 0.605, 0.4243, 0.0432], ["Sr", 0.6996, 0.3014, 0.4719], ["Sr", 0.0976, 0.0368, 0.9469], ["Sr", 0.5189, 0.3305, 0.7223], ["O", 0.4793, 0.1211, 0.7672], ["O", 0.7743, 0.061, 0.2523], ["O", 0.9212, 0.4204, 0.3108], ["O", 0.5619, 0.1852, 0.5551], ["O", 0.8496, 0.9711, 0.6626], ["Nb", 0.05, 0.928, 0.4333], ["Sr", 0.9077, 0.8235, 0.808], ["Nb", 0.8598, 0.1415, 0.1527], ["O", 0.8584, 0.209, 0.5588], ["O", 0.636, 0.687, 0.5762], ["O", 0.4801, 0.5434, 0.8425], ["O", 0.0506, 0.5799, 0.1336], ["O", 0.0092, 0.6542, 0.9255], ["O", 0.2054, 0.2046, 0.9101], ["O", 0.7202, 0.8892, 0.8617], ["O", 0.3683, 0.9406, 0.2985], ["O", 0.0421, 0.4136, 0.9354], ["O", 0.1218, 0.9399, 0.2952], ["Nb", 0.2212, 0.4091, 0.6206], ["Nb", 0.0372, 0.6719, 0.5743], ["Nb", 0.8536, 0.5486, 0.3562], ["Sr", 0.8513, 0.3307, 0.8891], ["O", 0.3203, 0.7933, 0.6578], ["O", 0.2595, 0.4225, 0.0288], ["O", 0.8989, 0.7109, 0.6307], ["O", 0.508, 0.835, 0.914], ["O", 0.4252, 0.3107, 0.913], ["O", 0.2299, 0.3734, 0.2594], ["Nb", 0.6102, 0.5327, 0.9183], ["Nb", 0.2817, 0.3321, 0.8821], ["O", 0.6087, 0.6504, 0.0374], ["Nb", 0.5917, 0.581, 0.4706], ["O", 0.8057, 0.2798, 0.0855], ["Sr", 0.767, 0.5569, 0.6822], ["Sr", 0.0425, 0.3767, 0.1411], ["O", 0.0924, 0.908, 0.7797], ["O", 0.5802, 0.4525, 0.5566], ["O", 0.2309, 0.7301, 0.2712], ["O", 0.4357, 0.0157, 0.039]]}, "structure_after_r2scan": {"lattice_angstrom": [[11.328, 0.245, 0.194], [0.245, 12.115, 0.332], [0.194, 0.332, 12.092]], "sites_fractional": [["Nb", 0.8555, 0.1287, 0.6808], ["Nb", 0.5031, 0.0661, 0.6089], ["Nb", 0.6232, 0.2912, 0.1265], ["Sr", 0.5426, 0.0131, 0.2277], ["Sr", 0.236, 0.5652, 0.3699], ["O", 0.3673, 0.7823, 0.1014], ["O", 0.8426, 0.5146, 0.0364], ["Nb", 0.322, 0.3699, 0.1703], ["O", 0.3139, 0.4077, 0.4856], ["O", 0.6224, 0.8453, 0.3565], ["O", 0.8575, 0.6606, 0.2305], ["O", 0.1498, 0.5466, 0.5723], ["O", 0.131, 0.2943, 0.5975], ["Nb", 0.3612, 0.8997, 0.9762], ["O", 0.1038, 0.6966, 0.7257], ["O", 0.2864, 0.955, 0.8439], ["O", 0.6902, 0.2869, 0.2585], ["O", 0.6954, 0.6837, 0.8482], ["Sr", 0.5882, 0.0716, 0.9071], ["O", 0.439, 0.6361, 0.418], ["Sr", 0.2493, 0.6236, 0.0511], ["O", 0.1242, 0.7966, 0.5064], ["Nb", 0.6796, 0.8038, 0.9798], ["O", 0.9793, 0.1483, 0.7744], ["Sr", 0.5391, 0.7151, 0.2279], ["O", 0.7791, 0.5235, 0.5021], ["Sr", 0.432, 0.8392, 0.4769], ["Sr", 0.2071, 0.1083, 0.686], ["O", 0.3641, 0.0545, 0.5378], ["O", 0.691, 0.4484, 0.8307], ["O", 0.7324, 0.1897, 0.7717], ["O", 0.9126, 0.0342, 0.0853], ["O", 0.6704, 0.5721, 0.3353], ["O", 0.2868, 0.7459, 0.8904], ["O", 0.3529, 0.5097, 0.2048], ["Sr", 0.4996, 0.7496, 0.754], ["Sr", 0.7406, 0.8626, 0.5173], ["O", 0.0796, 0.0554, 0.5125], ["O", 0.2201, 0.469, 0.7902], ["O", 0.6408, 0.8737, 0.1093], ["Sr", 0.0467, 0.2451, 0.4208], ["O", 0.198, 0.921, 0.0645], ["O", 0.9553, 0.5063, 0.7384], ["O", 0.3404, 0.3169, 0.7122], ["Nb", 0.9231, 0.627, 0.0785], ["Nb", 0.2073, 0.8153, 0.7733], ["Sr", 0.8218, 0.8687, 0.2205], ["O", 0.6389, 0.1472, 0.0812], ["Nb", 0.0661, 0.5237, 0.8402], ["O", 0.9856, 0.6233, 0.4333], ["O", 0.9145, 0.908, 0.4016], ["Nb", 0.2483, 0.8586, 0.2069], ["O", 0.8507, 0.7697, 0.0215], ["O", 0.9567, 0.1937, 0.2497], ["O", 0.563, 0.9188, 0.6175], ["O", 0.4561, 0.2725, 0.1841], ["O", 0.5966, 0.4289, 0.0504], ["Sr", 0.7156, 0.3125, 0.4483], ["Sr", 0.0765, 0.0437, 0.9447], ["Sr", 0.5579, 0.3121, 0.7192], ["O", 0.4656, 0.1126, 0.7466], ["O", 0.7484, 0.0529, 0.2667], ["O", 0.9085, 0.421, 0.3308], ["O", 0.601, 0.175, 0.5495], ["O", 0.8389, 0.9823, 0.6549], ["Nb", 0.0641, 0.9347, 0.4323], ["Sr", 0.8981, 0.824, 0.7951], ["Nb", 0.8379, 0.1394, 0.1695], ["O", 0.8724, 0.2203, 0.5526], ["O", 0.606, 0.6826, 0.5797], ["O", 0.4771, 0.5729, 0.8805], ["O", 0.0583, 0.5605, 0.1409], ["O", 0.0365, 0.6428, 0.9364], ["O", 0.2124, 0.2014, 0.8877], ["O", 0.7334, 0.9166, 0.8838], ["O", 0.376, 0.89, 0.2898], ["O", 0.039, 0.4034, 0.9323], ["O", 0.138, 0.9579, 0.2951], ["Nb", 0.2332, 0.402, 0.614], ["Nb", 0.0432, 0.6755, 0.574], ["Nb", 0.8539, 0.558, 0.3638], ["Sr", 0.8572, 0.3216, 0.8737], ["O", 0.315, 0.8196, 0.6584], ["O", 0.2693, 0.3977, 0.0235], ["O", 0.8931, 0.7248, 0.6193], ["O", 0.5146, 0.8493, 0.9175], ["O", 0.4507, 0.2826, 0.9053], ["O", 0.1919, 0.3343, 0.2556], ["Nb", 0.6197, 0.5488, 0.9364], ["Nb", 0.3, 0.322, 0.8763], ["O", 0.6239, 0.6578, 0.0509], ["Nb", 0.582, 0.5774, 0.4748], ["O", 0.8127, 0.274, 0.0683], ["Sr", 0.7634, 0.5744, 0.6881], ["Sr", 0.9964, 0.3688, 0.1399], ["O", 0.0788, 0.9186, 0.7851], ["O", 0.5665, 0.4433, 0.5507], ["O", 0.1882, 0.7267, 0.2476], ["O", 0.4202, 0.0147, 0.0415]]}, "run_times": ["r²SCAN and HSE06 on the channel's crystal in our DFT code (8 atoms): 8 s on 16 vCPUs (Intel Xeon).", "melt and quench of the insulator on the channel with PET-MAD, 10 runs (268 atoms): 671 to 1,529 s each on 16 vCPUs (AMD EPYC, Intel Xeon).", "r²SCAN relaxation of the stack in our DFT code, 10 runs (364 atoms): 271 to 565 s each on 16 vCPUs (AMD EPYC, Intel Xeon).", "melt, quench and vibrations of the glass with PET-MAD, on its energy's gradient, 6 runs (99 atoms): 1,878 to 2,005 s each on 4 vCPUs (Intel Xeon).", "r²SCAN relaxation of the glass in our DFT code, 6 runs (99 atoms): 214 to 676 s each on 16 vCPUs (AMD EPYC).", "levels of the glass in our DFT code, once with HSE06 and twice with dielectric-dependent PBE0, 6 runs (99 atoms): 211 to 441 s each on 16 vCPUs (AMD EPYC, Intel Xeon)."]}